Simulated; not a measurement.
{"material": "amorphous Al₆₀Zr₄₀ oxide", "family": "amorphous high-κ oxides", "design": {"base": "Al", "second": "Zr", "second_percent": 40, "third": null, "third_percent": 0, "fourth": null, "fourth_percent": 0, "nitrogen": 0}, "nominal_atomic_percent": {"Al": 22.22, "O": 62.96, "Zr": 14.81}, "method": "One cell of this glass, which learned potentials quenched from the melt and DFT then relaxed. One cell's values scatter about the glass's. Springs kept the hot anions from pairing. So fast a quench leaves more disorder than a real glass has, and the composition may really crystallise or unmix. VASP then calculated the cells in r²SCAN+rVV10 at one k-point, without spin. A cell counts as relaxed if no force is over 0.15 eV/Å. A learned potential proposes how the ions follow a strain or a field, and directions in which it slides are pinned. That can leave one cell's modulus a fifth too high. The moduli are Voigt's averages, an upper bound. Neighbours are counted within 1.32 times the cation's usual distance to its three nearest anions, and their means are over the cations. The mean bond length averages each kind of bond's median. The formation energy is from the elements' crystals and molecules, whose runs had their own cutoff and k-meshes, with no correction. The electrons' responses are plain r²SCAN's. The spectrum is of independent electrons on a finer mesh, with the empty bands raised by HSE06's shift. Tauc's line is fitted where α is 30,000 to 200,000 per cm, and no gap is given where it ends well below the cells' lowest transitions. The index is at 633 nm, from ε∞ in a finite field, with that spectrum's dispersion.", "check_against_measurements": {"summary": "Against measurements on dense films and bulk glasses of oxides and oxynitrides, this method's mean error, and its root-mean-square error in a change, were: density 1% low and 5% (45 cases); Young's modulus 18% low and 21% (29 cases); index 1% high and 3% (34 cases); dielectric constant κ 3% low and 37% (76 cases); Tauc gap 13% low and 23% (31 cases, and 1 with no value). Over amorphous materials of all sorts, they were 1% high and 2% for 50 bond lengths, and 1% high and 13% for 53 coordination numbers. No formation energy or thermal conductivity was compared.", "properties": {"density": {"bar": "met", "least_change_taken_as_resolved": "12%"}, "Young's modulus": {"bar": "missed, with an error in a change of 21% (23% among films), against a bar of 11% and 64% for predicting no change", "least_change_taken_as_resolved": "26%"}, "refractive index": {"bar": "missed, with an error in a change of 4.1% among films, against a bar of 3.5% and 19% for predicting no change", "least_change_taken_as_resolved": "7%"}, "dielectric constant κ": {"bar": "missed, with an error in a change of 37% (45% among films), against a bar of 15% and 90% for predicting no change", "least_change_taken_as_resolved": "57%"}, "Tauc gap": {"bar": "missed, with an error in a change of 23%, against a bar of 9% and 39% for predicting no change", "least_change_taken_as_resolved": "26%"}, "mean bond length": {"bar": "missed, with an error in a change of 2.7% among films, against a bar of 2% and 22% for predicting no change", "least_change_taken_as_resolved": "4%"}, "mean coordination number": {"bar": "missed, with an error in a change of 13% (15% among films), against a bar of 10% and 69% for predicting no change", "least_change_taken_as_resolved": "17%"}}}, "known_limit": "In the comparison with measurements, five of nine films with much La or Zr had a calculated κ of 1.6 to 1.8 times the measured one, though two of LaLuO₃ had a third too little. So a rise in κ that comes from adding either may not be real.", "atoms_in_the_cell": {"Al": 22, "O": 61, "Zr": 14}, "density_g_per_cm3": 4.302, "youngs_modulus_gpa": 153.501, "mean_coordination": 5.444, "mean_bond_length_angstrom": 1.963, "formation_energy_ev_per_atom": -3.411, "bulk_modulus_gpa": 132.051, "shear_modulus_gpa": 58.756, "failures": [], "structure_from_the_learned_potential": {"cubic_cell_side_angstrom": 10.336, "positions_angstrom": {"Al": [[9.619, 5.606, 8.818], [1.7, 5.476, 6.525], [2.721, 6.784, 0.715], [7.136, 7.475, 8.275], [4.259, 2.543, 7.341], [6.821, 0.614, 3.691], [7.754, 5.999, 3.575], [1.286, 3.611, 4.424], [3.755, 1.435, 4.934], [3.217, 5.833, 3.262], [9.02, 6.766, 6.402], [1.867, 3.996, 9.156], [5.083, 3.193, 0.75], [1.614, 0.222, 3.782], [10.194, 7.451, 0.873], [9.137, 9.175, 8.909], [1.465, 2.05, 6.782], [4.189, 8.81, 4.069], [1.535, 9.642, 9.834], [4.313, 8.945, 8.664], [6.572, 9.308, 6.433], [9.257, 3.073, 2.957]], "O": [[9.519, 5.962, 0.258], [7.287, 3.254, 5.747], [1.036, 8.993, 4.49], [5.358, 10.116, 7.593], [4.685, 2.788, 5.65], [3.666, 7.157, 4.382], [9.935, 8.14, 2.453], [2.216, 1.995, 4.118], [0.425, 0.788, 6.066], [9.177, 2.21, 1.335], [5.693, 4.425, 9.967], [0.918, 5.235, 8.213], [5.807, 5.142, 7.275], [5.833, 2.341, 8.128], [7.388, 9.966, 2.384], [3.065, 1.333, 6.769], [6.324, 5.573, 4.523], [2.931, 8.724, 7.536], [0.438, 9.552, 8.372], [0.101, 0.776, 3.006], [7.118, 6.716, 2.083], [1.432, 7.985, 0.182], [6.791, 6.705, 9.858], [5.635, 9.434, 10.162], [9.158, 8.707, 0.229], [3.24, 10.106, 9.786], [4.225, 6.448, 1.803], [9.874, 3.125, 4.74], [7.421, 0.138, 5.355], [8.498, 4.033, 9.46], [5.337, 7.558, 7.86], [0.549, 7.163, 6.269], [2.495, 0.219, 2.18], [0.95, 2.449, 8.363], [4.026, 7.498, 9.928], [9.028, 6.596, 4.599], [5.502, 8.625, 5.193], [2.774, 5.311, 10.076], [3.165, 10.062, 4.745], [7.585, 9.312, 8.061], [1.797, 6.505, 2.29], [0.718, 3.609, 2.731], [0.928, 3.37, 0.178], [8.516, 2.002, 7.705], [6.162, 3.815, 1.996], [0.649, 0.641, 0.289], [8.785, 5.197, 7.206], [9.044, 7.345, 8.293], [7.821, 2.073, 3.648], [1.69, 3.671, 6.167], [1.641, 5.444, 4.584], [5.166, 1.287, 3.648], [8.472, 4.663, 2.665], [4.011, 4.336, 3.652], [3.514, 2.432, 1.135], [7.335, 7.486, 6.434], [5.768, 1.589, 0.389], [3.471, 3.677, 8.407], [8.495, 0.528, 9.816], [4.732, 9.07, 2.404], [3.385, 5.977, 6.907]], "Zr": [[4.407, 5.652, 8.809], [1.498, 2.125, 1.66], [4.244, 0.363, 1.169], [9.153, 10.313, 1.593], [0.568, 7.163, 3.909], [8.758, 1.771, 5.66], [7.272, 3.814, 7.63], [9.706, 2.231, 9.606], [5.639, 7.717, 1.099], [6.552, 0.671, 9.047], [5.135, 6.636, 5.897], [7.526, 5.041, 0.782], [1.406, 9.178, 6.556], [5.803, 3.558, 4.069]]}}, "structure_relaxed_by_dft": {"cubic_cell_side_angstrom": 10.319, "positions_angstrom": {"Al": [[9.603, 5.593, 8.801], [1.69, 5.478, 6.512], [2.725, 6.774, 0.714], [7.13, 7.451, 8.256], [4.249, 2.515, 7.333], [6.801, 0.596, 3.675], [7.738, 5.996, 3.572], [1.286, 3.612, 4.411], [3.744, 1.426, 4.914], [3.2, 5.825, 3.258], [9.009, 6.76, 6.389], [1.866, 3.989, 9.143], [5.081, 3.189, 0.753], [1.6, 0.22, 3.762], [10.194, 7.433, 0.881], [9.127, 9.161, 8.889], [1.454, 2.055, 6.77], [4.17, 8.795, 4.062], [1.54, 9.636, 9.813], [4.313, 8.937, 8.662], [6.554, 9.286, 6.425], [9.242, 3.058, 2.952]], "O": [[9.512, 5.949, 0.262], [7.284, 3.263, 5.724], [1.018, 8.992, 4.484], [5.344, 10.109, 7.58], [4.697, 2.743, 5.645], [3.632, 7.153, 4.379], [9.914, 8.147, 2.453], [2.209, 1.99, 4.111], [0.406, 0.796, 6.061], [9.134, 2.216, 1.326], [5.704, 4.415, 9.956], [0.919, 5.227, 8.195], [5.805, 5.143, 7.262], [5.821, 2.343, 8.115], [7.359, 9.926, 2.367], [3.043, 1.319, 6.759], [6.307, 5.569, 4.509], [2.933, 8.698, 7.539], [0.447, 9.547, 8.356], [0.094, 0.79, 2.994], [7.12, 6.706, 2.075], [1.444, 7.984, 0.189], [6.793, 6.691, 9.835], [5.633, 9.416, 10.143], [9.158, 8.681, 0.224], [3.242, 10.103, 9.77], [4.215, 6.435, 1.811], [9.858, 3.118, 4.729], [7.393, 0.132, 5.341], [8.497, 4.038, 9.43], [5.337, 7.554, 7.85], [0.555, 7.154, 6.255], [2.492, 0.213, 2.172], [0.942, 2.455, 8.348], [4.028, 7.487, 9.913], [9.01, 6.597, 4.591], [5.473, 8.612, 5.195], [2.77, 5.303, 10.058], [3.144, 10.042, 4.745], [7.575, 9.298, 8.039], [1.778, 6.498, 2.277], [0.716, 3.61, 2.719], [0.924, 3.365, 0.181], [8.476, 1.979, 7.701], [6.151, 3.797, 2.008], [0.649, 0.641, 0.293], [8.77, 5.19, 7.185], [9.038, 7.334, 8.272], [7.815, 2.044, 3.641], [1.689, 3.671, 6.154], [1.628, 5.44, 4.573], [5.142, 1.262, 3.618], [8.451, 4.65, 2.679], [3.989, 4.331, 3.675], [3.519, 2.434, 1.149], [7.323, 7.476, 6.413], [5.767, 1.588, 0.386], [3.471, 3.662, 8.395], [8.486, 0.51, 9.801], [4.714, 9.044, 2.402], [3.377, 5.971, 6.902]], "Zr": [[4.4, 5.644, 8.789], [1.508, 2.125, 1.658], [4.255, 0.365, 1.18], [9.135, 10.279, 1.589], [0.561, 7.16, 3.905], [8.745, 1.754, 5.646], [7.26, 3.808, 7.613], [9.687, 2.223, 9.594], [5.638, 7.705, 1.092], [6.552, 0.678, 9.021], [5.119, 6.625, 5.886], [7.527, 5.023, 0.782], [1.426, 9.186, 6.541], [5.795, 3.556, 4.069]]}}, "run_times": ["melt and quench on the learned potential PET-MAD-S 1.6 (with VASP's single points, to correct its pressure), 6 runs (97 to 100 atoms): 4,311 to 6,505 s each on 4 vCPUs (AMD EPYC).", "r²SCAN+rVV10 relaxation in VASP, 6 runs (97 to 100 atoms): 360 to 497 s each on 16 vCPUs (AMD EPYC).", "r²SCAN response to a field in VASP, 4 runs (97 to 100 atoms): 655 to 1,665 s each on 16 vCPUs (AMD EPYC, Intel Xeon).", "r²SCAN+rVV10 force constants in VASP, 4 runs (97 to 100 atoms): 388 to 711 s each on 16 vCPUs (AMD EPYC).", "r²SCAN+rVV10 elastic constants in VASP, 6 runs (97 to 100 atoms): 600 to 1,124 s each on 16 vCPUs (AMD EPYC, Intel Xeon).", "HSE06 levels in VASP, 4 runs (97 to 100 atoms): 136 to 235 s each on 16 vCPUs (AMD EPYC).", "r²SCAN optical spectrum in VASP, 4 runs (97 to 100 atoms): 742 to 941 s each on 16 vCPUs (AMD EPYC, Intel Xeon)."]}